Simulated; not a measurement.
{"formula": "Al5O3N3", "space_group": "Pmm2", "property": "effective masses", "method": {"name": "r²SCAN without spin–orbit coupling or phonons, as the bare bands' conductivity masses, averaged over each edge's carriers at 300 K", "program": "The DFT code and BoltzTraP2 26.3.1", "known_error": "In our tests against HSE06 with spin–orbit coupling, r²SCAN's mean masses were 8% off for the electrons of 12 semiconductors and 13% off for the holes of nine, which were mostly too light."}, "notes": ["A carrier's mass is the harmonic mean over directions.", "The distance to the next band is the least at one k-point, among the states within 0.1 eV of the edge.", "Values are capped at 50 mₑ. A heavier mass is only rough, and the interpolation's noise can make it far too light.", "Coordinates of k are in the reciprocal axes of the conventional cell.", "The remaining notes are on the crystal's structure and ground state.", "The gap in r²SCAN is typically 20 to 30% too narrow, by our tests."], "values": {"electron_mass_mₑ": 0.53, "electron_masses_by_direction_mₑ": {"along c": 0.43, "along a": 0.46, "along b": 0.87}, "electron_density_of_states_mass_mₑ": 0.61, "effective_density_of_conduction_states_at_300_K_per_cm3": 1.2e+19, "conduction_bottom_at": "zone-boundary point k = (0.5, 0.5, 0)", "distance_to_the_next_conduction_band_eV": 0.22, "hole_mass_mₑ": 2.8, "hole_masses_by_direction_mₑ": {"along a": 0.92, "along b": "over 50", "along c": "over 50"}, "hole_density_of_states_mass_mₑ": 11, "effective_density_of_valence_states_at_300_K_per_cm3": 9.2e+20, "valence_top_at": "Γ", "distance_to_the_next_valence_band_eV": 0.51}, "structure": {"cell": {"a": 3.059, "b": 9.286, "c": 4.369}, "sites": [["Al", "1a", 0, 0, 0], ["Al", "2g", 0, 0.3354, 0.0098], ["Al", "2h", 0.5, 0.1653, 0.5042], ["O", "1b", 0, 0.5, 0.8452], ["O", "2h", 0.5, 0.3075, 0.2291], ["N", "1c", 0.5, 0, 0.2529], ["N", "2g", 0, 0.1696, 0.7497]], "relaxed_in": "r²SCAN", "starting_structure": "a calculated one from the Alexandria database"}, "ground_state": {"method": "r²SCAN", "program": "dft", "energy_above_hull_meV_per_atom": 117, "magnetic_order": "none"}, "notes_on_the_results": {"notes": ["Holes, whose edge lies at Γ: 0.92 mₑ along a, 2000 along b and 3900 along c, with a harmonic mean of 2.77. Their density-of-states mass, with all bands and valleys, is 11.1 mₑ. At the edge's own wavevector, the next band lies 0.52 eV lower. Among the states within 0.1 eV of the edge, that vertical distance falls to about 0.51 eV."]}, "run_times": {"this_property": ["r²SCAN single point with band energies, 2 runs (11 atoms, 72 k-points): 12 s (bands at 88 k-points) and 14 s (bands at 58 k-points) on 4 vCPUs.", "r²SCAN single point with band energies, 4 runs (11 atoms, 72 k-points): from 9 s (bands at 248 k-points) to 14 s (bands at 320 k-points) on 16 vCPUs, summing to 45 s.", "BoltzTraP2, band interpolation and Boltzmann transport (11 atoms, 3 bands, 583 irreducible k-points): 38 s on 4 vCPUs (AMD EPYC).", "Together these used 16 vCPU-minutes."]}}